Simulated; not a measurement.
{"formula": "Ti3Hg", "space_group": "Pm-3n", "property": "relaxed structure and formation energy", "method": {"name": "r²SCAN", "program": "our DFT code", "known_error": "On alloys and other crystals with few anions or none in our tests, it missed measured formation enthalpies by 0.05 eV per atom and volumes by 1.5% on average. Its competing phases and elements may have used one too. Put on one zero, their energies agreed within 0.13 meV per atom in nine of ten, but about one magnetic run in fifty ended in another state."}, "notes": ["A learned potential took the relaxation's first steps, and DFT finished it. No distortion of lower symmetry was looked for, except any that an order of spins or orbitals brings, so the crystal may be unstable against one.", "The values with spin–orbit coupling rest on a further run, with no atom moved and the spins started along c. All the others leave it out. In our tests on six compounds, our DFT code and VASP differed by 0.01 eV per atom on average in the coupling's effect on the formation energy.", "The hull is built from a list of measured and predicted phases of these elements, in the same method. Most of those were relaxed by a learned potential and then loosely by DFT, which in a few left the potential's cell as it was.", "In our tests the cohesive energies of 22 transition metals missed by 0.4 eV per atom on average, and a compound carries its elements' errors in proportion.", "The states at the Fermi level are averaged over about 0.1 eV."], "caution": "Some of these results are doubtful; see the notes after them.", "structure": {"cell": {"a": 5.175}, "sites": [["Ti", "6c", 0.25, 0, 0.5], ["Hg", "2a", 0, 0, 0]], "relaxed_in": "r²SCAN", "before_relaxation": {"source": "a measured one from the Crystallography Open Database", "space_group": "Pm-3n", "cell": {"a": 5.187}, "sites": [["Ti", "6c", 0.25, 0, 0.5], ["Hg", "2a", 0, 0, 0]]}}, "values": {"formation_energy_eV_per_atom": -0.144, "energy_above_hull_meV_per_atom": 0, "cohesive_energy_eV_per_atom": 3.77, "band_gap_eV": 0.0, "states_at_fermi_level_per_eV_per_atom": 0.83, "unenhanced_sommerfeld_coefficient_mJ_per_K2_per_mol_of_atoms": 1.95, "density_g_per_cm3": 8.25, "volume_Å3_per_atom": 17.33, "magnetic_order": "antiferromagnetic", "kind_of_order_is_decided_in_this_method": true, "net_moment_μB_per_formula_unit": 0.0, "formation_energy_with_spin_orbit_eV_per_atom": -0.198, "band_gap_with_spin_orbit_eV": 0.0, "states_at_fermi_level_with_spin_orbit_per_eV_per_atom": 0.83, "dimensions_of_bonding": 3, "is_polar": false, "nearest_neighbours_Å": {"Ti–Ti": 2.59, "Ti–Hg": 2.89}, "neighbours": {"Ti": "10 Ti (2 at 2.59 and 8 at 3.17 Å) and 4 Hg at 2.89 Å", "Hg": "12 Ti at 2.89 Å [icosahedron]"}, "lowest_mixture_of_other_formulas": [{"formula": "Ti5Hg", "space_group": "Cmmm", "share_of_atoms": 0.5, "formation_energy_eV_per_atom": -0.075, "structure_is_from": "Alexandria"}, {"formula": "Ti2Hg", "space_group": "I4/mmm", "share_of_atoms": 0.5, "formation_energy_eV_per_atom": -0.103, "structure_is_by_analogy": true}], "energy_above_that_mixture_meV_per_atom": -55}, "measured": ["Measured at an unlisted temperature: a = 5.187 Å (Vielhaber and Luo, Solid State Communications 5, 221, 1967; COD 1523041). The relaxed volume is 0.7% smaller.", "Measured: volume 17.44 Å³/atom (diffraction)."], "notes_on_the_results": {"notes": ["The formation energy is relative to ω-Ti (lower in r²SCAN than its usual form) and solid Hg.", "Learned potentials relaxed some other structures of this formula and put them higher, and DFT didn't calculate them. The nearest are in space groups I4/mmm and Pm-3m, and are estimated to lie about 65 and 80 meV per atom higher.", "The relaxed crystal is itself among the listed phases, one from the Materials Project, and the Materials Project or the COD lists a sample in its space group.", "DFT often gives a metal weak moments that the real one lacks, so this one's may not be real."]}, "run_times": {"relaxation_and_ground_state": ["Our DFT code, r²SCAN single point, 13 runs: from 3 s (8 atoms, 256 k-points, light settings) to 2.4 min (16 atoms, 432 k-points, spin-polarised) on 4 vCPUs, summing to 5.4 min.", "Our DFT code, r²SCAN single point, 2 runs (16 atoms, 128 k-points, spin-polarised, light settings): 7 to 10 s each on 16 vCPUs (AMD EPYC).", "Our DFT code, r²SCAN relaxation (8 atoms, 7×7×7 k-mesh, 4 steps): 20 s on 4 vCPUs (AMD EPYC 7R43).", "Our DFT code, r²SCAN relaxation (16 atoms, 175 k-points, spin-polarised, 5 steps): 4 s on one H100 GPU.", "Our DFT code, r²SCAN relaxation (8 atoms, 7×7×7 k-mesh, 4 steps): 4 s on 16 vCPUs (AMD EPYC).", "Our DFT code, r²SCAN single point with band energies (16 atoms, 432 k-points, bands at 108 k-points, spin-polarised): 4 s on one H100 GPU.", "Our DFT code, r²SCAN single point with density of states (16 atoms, 64 k-points, 512-point k-mesh for the density of states, spin-polarised): 16 s on 16 vCPUs (AMD EPYC).", "Our DFT code, r²SCAN+SOC single point with density of states (16 atoms, 64 k-points, 512-point k-mesh for the density of states): 20 s on one H100 GPU.", "Together these used 33 vCPU-minutes and 28 s of an H100."]}}